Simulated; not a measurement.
{"formula": "RaMg2As2", "space_group": "P-3m1", "property": "refractive index and optical absorption", "method": {"name": "r²SCAN+rVV10 by independent particles, moved to HSE06's gap, without excitons, local fields, phonons or spin–orbit coupling", "program": "dft", "known_error": "In our tests on 54 crystals with direct gaps over 1.2 eV, it missed the refractive index measured below the gap by 3% on average, while Abbe numbers were about a quarter too high, and absorption near the edge was often only half the measured."}, "notes": ["The onsets share the error of HSE06's gap. In our tests on 150 semiconductors to which it gave 1 to 4 eV, HSE06 missed the measured gap by 0.3 eV on average, and was up to about 1 eV too narrow in ionic ones.", "The remaining notes are on the crystal's structure and ground state.", "Nearly all the compounds of Ra from which the hull is built are copies of like elements' compounds, so a missing competing phase is likelier than usual.", "The gap in r²SCAN+rVV10 is typically 20 to 30% too narrow, by our tests."], "caution": "Some of these results are doubtful; see the notes after them.", "structure": {"cell": {"a": 4.503, "c": 7.931}, "sites": [["Ra", "1a", 0, 0, 0], ["Mg", "2d", "1/3", "2/3", 0.3805], ["As", "2d", "1/3", "2/3", 0.72]], "relaxed_in": "r²SCAN+rVV10", "starting_structure": "a guess, made by putting other elements into another crystal's structure, with its cell estimated from like compounds, by learned potentials and a fit to DFT's volumes"}, "values": {"refractive_index_at_long_wavelengths": 2.83, "electronic_permittivity": 8.02, "refractive_index_at_589_nm": 3.48, "refractive_index_at_589_nm_by_polarisation": {"across c": 3.4, "along c": 3.62}, "birefringence_at_long_wavelengths": 0.085, "birefringence_at_589_nm": 0.219, "abbe_number": null, "onset_of_direct_absorption_at_1_per_μm_eV": 1.93, "onset_above_band_gap_eV": 0.23, "onset_of_direct_absorption_at_10_per_μm_eV": 2.26, "direct_absorption_at_589_nm_per_μm": 2.4, "efficiency_of_an_ideal_solar_cell_0.5_μm_thick_by_direct_absorption_percent": 20.8}, "ground_state": {"method": "r²SCAN+rVV10", "program": "dft", "energy_above_hull_meV_per_atom": 0, "magnetic_order": "none"}, "notes_on_the_results": {"notes": ["Every transition is moved up by 0.16 eV, which makes the least direct gap 1.84 eV, as in HSE06. The band gap in HSE06 is 1.70 eV, and without phonons nothing is absorbed between the two.", "The transition across r²SCAN+rVV10's least direct gap, at Γ, is allowed: its Kane energy 2|p|²/m is 4.98 eV, as a mean over polarisations (7.5 across c and 0.00 along c). That is summed over the 2 transitions within about 0.03 eV of the lowest. Another strong transition lies only 0.08 eV higher, and isn't counted.", "The polarisations' onsets lie close together: their spread, from where one reaches 1 per μm to where all do, is 0.02 eV.", "Up to 9 eV, the mean ε₂, smoothed by 0.1 eV, has peaks of 9.9 at 3.5 eV and 14 at 5.2 eV.", "Light of 589 nm lies above the direct gap, so the index there is the real part of a complex one, which we haven't tested and which can change fast with the wavelength. The mean index rises by 0.1528 from 656 to 486 nm, for an Abbe number of 16.3, which doesn't count, since the crystal absorbs at or near those wavelengths.", "Sunlight (AM1.5G) offers 22.5 mA/cm² above the band gap of 1.70 eV, of which a film 500 nm thick on a mirror, with no reflection at its front, absorbs 16.3 by direct transitions. With only the radiative loss of a perfect absorber with that gap, a film's efficiency would be 20.8%.", "Spin–orbit coupling, which is left out, narrows the least direct gap by 0.11 eV, and may move the onsets by as much."]}, "run_times": {"this_property": ["HSE06 single point with band energies (5 atoms, 144 k-points, bands at 1 k-point): 9 s on 16 vCPUs (AMD EPYC).", "r²SCAN+rVV10 single point with independent-particle optics, 2 runs (5 atoms, 144 k-points): 8 s (1 k-point for the optics, 15 empty bands) and 3.7 min (31 empty bands, k·p interpolation between the k-points) on 4 vCPUs.", "Together these used 18 vCPU-minutes."]}}